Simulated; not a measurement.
{"formula": "La3MnGa5O14", "space_group": "P321", "property": "band gap", "method": {"name": "HSE06, without phonons or spin–orbit coupling", "program": "dft", "known_error": "In our tests on 44 magnetic insulators of 3d metals, HSE06 missed the measured gap, mostly an edge of absorption, by 0.7 eV on average, and was usually too wide."}, "notes": ["Whether the gap is direct is judged in the zone of the magnetic cell, which is twice as large as the crystal's primitive cell and folds its bands.", "Excitations within a partly filled d shell can absorb light far below this gap.", "The remaining notes are on the crystal's structure and ground state.", "r²SCAN+U can choose the wrong magnetic order, or give one to a crystal that really has none."], "values": {"band_gap_eV": 4.19, "gap_type": "indirect", "least_direct_gap_eV": 4.23, "sizes_of_the_largest_moments_within_atomic_spheres_μB": {"Mn": 2.69}}, "structure": {"cell": {"a": 8.22, "c": 5.08}, "sites": [["La", "3e", 0.4203, 0, 0], ["Mn", "1a", 0, 0, 0], ["Ga", "2d", "1/3", "2/3", 0.4688], ["Ga", "3f", 0.7631, 0, 0.5], ["O", "2d", "1/3", "2/3", 0.8233], ["O", "6g", 0.0773, 0.2122, 0.7702], ["O", "6g", 0.1487, 0.6942, 0.3055]], "relaxed_in": "r²SCAN+U (U = 1.7 eV on Mn)", "starting_structure": "a guess, made by putting other elements into another crystal's structure, and relaxing or resizing it with learned potentials"}, "ground_state": {"method": "r²SCAN+U", "program": "dft", "energy_above_hull_meV_per_atom": 0, "band_gap_eV": 2.96, "magnetic_order": "antiferromagnetic"}, "run_times": {"this_property": ["HSE06 single point with band energies (46 atoms, 18 k-points, bands at 2 k-points, spin-polarised): 88 s on 32 vCPUs (AMD EPYC)."]}}